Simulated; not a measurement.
{"formula": "Co9Se8", "space_group": "Fm-3m", "property": "a calculation that gave no result", "of": {"calculation": "magnetocrystalline anisotropy", "settings": {"functional": "r2SCAN", "self-consistent": false}}, "method": {"name": "magnetocrystalline anisotropy, for the crystal as relaxed in r²SCAN", "program": "dft"}, "notes": ["The remaining notes are on the crystal's structure and ground state.", "r²SCAN can give a metal moments that are too large, or that the real one lacks, and can choose the wrong order.", "r²SCAN puts the magnetic metals Cr, Fe and Co too low in energy beside many of their compounds, so this crystal's energy above the hull may be too high."], "caution": "The crystal's structure or ground state is in some doubt; see the notes after the results.", "structure": {"cell": {"a": 10.42}, "sites": [["Co", "4a", 0, 0, 0], ["Co", "32f", 0.378, 0.378, 0.378], ["Se", "8c", 0.25, 0.25, 0.25], ["Se", "24e", 0.2358, 0, 0]], "relaxed_in": "r²SCAN", "starting_structure": "a calculated one from the Materials Project"}, "ground_state": {"method": "r²SCAN", "program": "dft", "energy_above_hull_meV_per_atom": 88, "magnetic_order": "ferrimagnetic", "kind_of_order_is_decided_in_this_method": false}, "notes_on_the_results": {"notes": ["The anisotropy is not settled, since the spins' response to spin–orbit coupling comes out unstable. An unstable response may be the method's fault, or the calculated collinear order may be no minimum.", "The remaining notes are on the crystal's structure and ground state.", "The magnetic order is undecided, since the lowest states are too close to rank with confidence.", "In its magnetic order, a distortion strains the crystal by up to 0.5% and shifts atoms by up to 0.02 Å, which is averaged out in the structure that is given."]}, "run_times": {"this_calculation": ["r²SCAN single point with force-theorem magnetic anisotropy, stopped by an error, 3 runs (17 atoms, 5×5×5 k-mesh, spin-polarised): 89 s to 3.3 min each on 16 vCPUs (AMD EPYC), summing to 6.3 min."]}}